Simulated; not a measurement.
{"formula": "CrNiPt2", "space_group": "P4/mmm", "property": "optical response and colour of a metal", "method": {"name": "r²SCAN", "program": "dft", "known_error": "In our tests on 21 metals, its reflectance near 633 nm missed the measured one by 4 percentage points in the median, but by 19 to 28 in copper, TiN and AuAl₂, and in an earlier test by 38 in VN."}, "notes": ["The spectrum is that of independent particles, without local fields or spin–orbit coupling. The free electrons' damping isn't calculated, but taken as 0.1 eV. The transitions between bands are smeared by 0.1 eV, and their lifetimes, which would smooth peaks and dips, are left out.", "A reflectance is a flat surface's at normal incidence, and the colour is that of its mirror reflection in daylight. They and ε are means over polarisations. The film is free-standing and has that mean ε, and the sunlight is AM1.5G. The sphere is far smaller than the wavelength, and a value for a range is a mean over photon energy. The dip is the lowest clear local minimum from 390 to 750 nm, and its place is only rough.", "These are the figures of the magnetic order that is given, and can change much with that order. The plasma energy and colour can be far off if the moments are false.", "The lowest plasmon is taken as the first energy at which ε₁ rises through zero with an ε₂ under 2, or under 5 if that zero is sharp. The strongest peak of energy loss can lie far higher. Over 8 eV ε₁ often grazes zero, so the plasmon can be many eV wide, and another zero could have counted. Its energy hasn't been tested against measurement.", "The remaining notes are on the crystal's structure and ground state.", "r²SCAN puts the magnetic metals Cr, Fe and Co too low in energy beside many of their compounds, so one that has been made can seem unstable, most of all where that element is among its competing phases.", "r²SCAN can give a metal moments that are too large, or that the real one lacks, and can choose the wrong order."], "values": {"unscreened_plasma_energy_of_free_electrons_eV": 5.33, "polarisation_of_plasmon_and_onset": "none, as they are those of the mean ε", "lowest_plasmon_eV": 22.19, "interband_onset_eV": null, "reflectance_percent": {"450 nm": 64, "550 nm": 60, "633 nm": 54, "650 nm": 54}, "permittivity_at_633_nm": {"ε1": 1.8, "ε2": 22}, "dip_in_reflectance": {"wavelength_nm": 630, "reflectance_percent": 54}, "interband_ε2": {"0.5 eV": 78, "0.75 eV": 72, "1 eV": 46, "1.25 eV": 37, "1.5 eV": 27, "2 eV": 23, "3 eV": 19, "5 eV": 6.0}, "colour_CIELAB": {"L*": 81, "a*": -4, "b*": -5, "C*": 6}, "sunlight_absorbed_by_an_opaque_piece_percent": 33, "daylight_through_a_10_nm_film_percent": 15, "width_of_hyperbolic_range_eV": 0.0, "absorption_of_a_small_sphere_in_water_um2_per_um3": {"400 to 700 nm": 10, "700 to 1350 nm": 4.3}, "mean_interband_ε2_from_800_to_2500_nm": 50}, "structure": {"cell": {"a": 3.845, "c": 3.696}, "sites": [["Cr", "1a", 0, 0, 0], ["Ni", "1c", 0.5, 0.5, 0], ["Pt", "2e", 0, 0.5, 0.5]], "relaxed_in": "r²SCAN", "starting_structure": "a calculated one from the Alexandria database"}, "ground_state": {"method": "r²SCAN", "program": "dft", "energy_above_hull_meV_per_atom": 28, "magnetic_order": "ferromagnetic"}, "notes_on_the_results": {"notes": ["The free electrons' plasma energy is 5.33 eV (5.4 across c and 5.3 along c). The mean ε₁ first rises through zero at 1.89 eV, but with an ε₂ of 21 that is too damped to count as a plasmon. The lowest zero that is sharp, or has little loss, is the plasmon at 22.19 eV.", "Up to 8 eV, the mean ε₂ of the transitions between bands has a local peak of 33 at 2.4 eV. It is already over 1 at 0.3 eV, the lowest energy that is looked at, so no onset is given. A clear window, in which it stays under 1 just above the plasmon, is looked for only where the plasmon lies under 5 eV.", "At 633 nm, depending on the polarisation, it reflects 57% across c and 48% along c, a contrast of 9 points.", "Between 0.5 and 5 eV, a small sphere of it in water absorbs with its most prominent peak at 1.84 eV, where its cross-section for each volume is 9.3 μm² per μm³ and ε is 0.84 + 17i for the polarisation that absorbs most. By 5 eV that cross-section has risen further, to 86. The sphere's plasmon needs ε₁ near −3.5 and a small ε₂.", "From 1.82 eV to 1.94 eV, ε₁ is negative for one polarisation and positive for another, and that is the widest of several such stretches. But to count as hyperbolic it has to be larger in size than ε₂ in both, and no such range is 0.05 eV wide. Within that stretch it comes nearest at 1.86 eV, where ε is −2.2 + 23i across c and 1.5 + 17i along c."]}, "run_times": {"this_property": ["r²SCAN single point with independent-particle optics (4 atoms, 4,050 k-points, 38 empty bands, k·p interpolation between the k-points, spin-polarised): 37 min on 4 vCPUs (AMD EPYC)."]}}